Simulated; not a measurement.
{"material": "amorphous SiO₂/largely crystalline HfO₂ with an oxide layer of 50% C and 50% Gd", "family": "dipole layers between amorphous silica and largely crystalline hafnia", "design": {"dopant": "Gd", "codopant": "C", "share": 50}, "added_cations_1e14_per_cm2": {"C": 3.63, "Gd": 3.63}, "method": "Learned potentials made this structure. NEP89 quenched the two films, and PET-MAD relaxed them, and then, with every mass set to 25 u, melted the middle of the stack at 5000 K, held it at 3200 K for 4.5 ps, cooled it to 1400 K in 9 ps and then to 100 K, and relaxed it. r²SCAN in VASP at 420 eV (PAW, Γ point, dipole correction) then relaxed it for up to 12 steps, towards 0.12 eV/Å. Atoms tagged 0 stayed where the potentials put them, and those tagged 2 moved as one body. A threshold shift is the vacuum step of a blank, which is the same stack with a layer of HfO₂, less this stack's. The learned potential is poor for open 4f shells, so it melted Y in place of Gd, and only the DFT relaxation tells the two apart. There Gd is trivalent, with its 4f electrons held in the core, so their levels are left out of the gap. In trials with C alone, no chain of bonds joined the silica to the hafnia in 12 of 16 cells. The shift of such a cell is that of two separate faces with the oxide between them, and not of a bonded gate stack. About half of the carbon was free CO₂. Our DFT code has no PAW file of Eu, Gd or Yb with 4f in the core, so VASP calculated these cells. The undoped ones are our DFT code's.", "check_against_measurements": "This method missed its check: for six elements, differences between mean shifts were 0.32 V off, where 0.25 was allowed and predicting no change gives 0.44. That supports a large change's direction, and not its size. The other quantities are unchecked. No measured shift was compared for C. Measured with Gd alone, in other stacks: about −0.35 V from a cap of unknown dose, though +0.11 V without the gate's silicon overlayer (Caraveo-Frescas et al., Applied Physics Letters, 2012).", "limits": "There is no silicon channel, gate metal or fixed charge, and the layer was put at the interface by hand. The potentials have no explicit long-range electrostatics. PET-MAD's energies favour large dipoles more than r²SCAN's do, so it probably exaggerates differences between layers. The slab's free faces can set its gap. The melt's height is fixed by an assumed volume for each oxide, which the added thickness mostly repeats.", "note": "This is one small glass. Its step scatters from glass to glass by 0.6 to 1.2 V, depending on the layer, so only the mean of many is a prediction. A state's shares are of its weight inside VASP's PAW spheres, and another division would give other shares.", "zero_of_the_shifts": "The blank only adds HfO₂ to HfO₂, which should shift nothing, yet its vacuum step lies 0.26 ± 0.05 V from that of the stack with no layer, for an unknown cause. So the zero of these shifts is unsure by about that much, and those from the blank were mostly more negative than the measured ones.", "threshold_shift_of_all_cells_V": {"mean": -0.53, "standard_error": 0.09, "cells": 125, "mean_from_the_stack_with_no_layer": -0.276}, "r2SCAN": {"vacuum_step_hafnia_less_silica_eV": 0.41, "slab_gap_eV": 4.202, "highest_filled_state_shares": {"Si": 0.0, "O": 0.91, "Hf": 0.09, "C": 0.0, "Gd": 0.01}, "lowest_empty_state_shares": {"Si": 0.0, "O": 0.19, "Hf": 0.78, "C": 0.0, "Gd": 0.03}, "threshold_shift_V": -0.807, "largest_force_left_eV_per_angstrom": 0.063, "dopants": {"C": {"effective_coordination_number": 2.79, "oxygen_bond_angstrom": 1.279, "share_of_its_oxygens_on_Si": 0.17, "share_of_its_oxygens_on_Hf": 0.33}, "Gd": {"effective_coordination_number": 5.6, "oxygen_bond_angstrom": 2.298, "share_of_its_oxygens_on_Si": 0.25, "share_of_its_oxygens_on_Hf": 0.6}}, "Si_O_Si_bridges": 43, "oxygens_on_one_Si": 9, "O_O_bonds": 0}, "structure_from_the_learned_potentials": {"cell_angstrom": [10.5, 10.5, 31.0], "elements": "Si O O Si Si Si Si O O Si Si O Si O O O O O O Si O O Si O O O O Si O Si O Si O O O O O O Si O O O Si O Si O Si Si O Si O Si Si O O Si O O O O O O O Si O Si O O O O O O O O O O Hf O O O O O O Hf Hf O Hf Hf Hf Hf O Hf O O Hf Hf Hf O O O O O O Hf Hf O O O O O O O Hf O O Hf O O O O O Hf O Hf O O O O O O O Hf O Hf O Hf Hf O O O Hf O Hf Hf O O O O C O C O Gd O O O Gd Gd O O O C C O O Gd", "tags": "1110011111001010100011011001101010001010101110000111001010011011011101011112112112111111121112112111212211211121221112212111221212211211211122111111111111111111111111", "positions_angstrom": [[2.47, 2.584, 14.953], [4.956, 4.939, 10.718], [2.938, 8.359, 11.401], [3.596, 3.694, 6.74], [5.059, 10.08, 8.56], [5.7, 8.446, 13.202], [3.276, 6.791, 14.04], [2.288, 2.585, 13.331], [2.331, 0.986, 15.452], [1.648, 7.487, 11.808], [6.963, 6.134, 8.328], [6.933, 4.547, 8.618], [9.646, 9.425, 11.138], [4.485, 0.013, 5.35], [6.165, 4.804, 13.274], [4.47, 0.942, 7.864], [8.701, 8.124, 16.027], [0.477, 1.61, 8.007], [4.698, 9.013, 7.413], [1.615, 8.083, 7.199], [3.795, 5.711, 12.934], [10.219, 5.843, 9.452], [4.222, 6.594, 6.693], [10.485, 4.246, 11.49], [8.021, 3.626, 10.848], [10.227, 4.294, 7.35], [6.672, 10.283, 8.727], [3.765, 9.738, 11.386], [4.803, 1.98, 12.83], [5.058, 1.201, 6.347], [8.754, 3.911, 13.411], [3.952, 9.093, 5.949], [10.01, 10.307, 9.845], [4.401, 7.62, 5.413], [2.312, 8.982, 5.99], [0.42, 6.954, 7.127], [1.836, 7.239, 13.417], [8.428, 6.353, 7.625], [4.447, 3.567, 9.868], [5.656, 6.439, 7.436], [0.317, 8.38, 11.556], [4.059, 3.789, 8.288], [3.35, 2.027, 12.208], [3.312, 2.919, 10.829], [7.211, 3.227, 9.525], [4.502, 2.638, 5.896], [7.608, 0.792, 7.828], [0.862, 3.185, 7.824], [8.03, 2.126, 8.699], [7.532, 7.14, 11.136], [3.901, 5.261, 20.881], [0.795, 4.938, 10.281], [9.959, 5.845, 7.866], [2.048, 3.235, 6.724], [8.28, 8.538, 11.078], [10.395, 0.1, 8.261], [6.879, 6.953, 9.697], [1.39, 3.783, 9.251], [3.802, 5.15, 6.092], [4.283, 9.817, 9.889], [2.866, 0.5, 11.808], [8.996, 0.065, 7.399], [4.951, 0.038, 16.287], [5.198, 5.498, 12.208], [0.916, 9.347, 8.0], [8.932, 4.411, 11.904], [5.755, 2.624, 9.885], [6.046, 7.088, 12.076], [6.688, 1.162, 6.512], [1.735, 6.095, 10.95], [2.917, 7.122, 7.608], [8.436, 5.99, 11.78], [1.868, 6.007, 17.662], [1.258, 3.888, 21.199], [9.429, 2.301, 20.712], [6.764, 0.293, 25.65], [6.393, 6.885, 18.129], [9.309, 10.416, 12.45], [8.694, 6.069, 24.01], [0.849, 7.261, 20.833], [4.966, 5.399, 17.69], [9.958, 4.029, 23.269], [3.947, 2.698, 21.199], [8.254, 3.907, 20.24], [7.508, 4.69, 14.703], [5.723, 8.236, 19.542], [3.522, 1.374, 19.552], [5.038, 7.033, 21.085], [0.201, 2.54, 22.291], [5.292, 5.869, 24.52], [9.385, 5.492, 20.689], [5.661, 2.171, 22.428], [0.484, 9.084, 18.923], [3.604, 9.461, 24.478], [6.601, 9.826, 20.396], [10.381, 6.007, 22.534], [7.63, 7.647, 23.304], [3.379, 7.989, 22.002], [5.265, 8.497, 17.088], [5.165, 2.26, 18.431], [6.676, 4.871, 25.494], [8.581, 9.696, 20.08], [0.396, 7.57, 23.774], [5.524, 9.912, 24.459], [2.228, 9.006, 20.368], [6.366, 8.509, 21.884], [7.438, 2.736, 23.56], [6.07, 6.23, 22.7], [3.179, 7.439, 19.466], [0.491, 10.263, 21.176], [2.016, 2.532, 23.395], [3.107, 0.177, 21.342], [2.768, 0.604, 23.222], [6.09, 7.94, 24.63], [0.222, 0.264, 15.305], [9.562, 7.867, 19.834], [3.249, 9.963, 18.869], [6.409, 0.325, 22.842], [4.65, 4.156, 23.496], [8.311, 7.124, 18.55], [3.538, 6.601, 25.022], [2.998, 4.11, 22.444], [3.228, 6.331, 15.562], [10.256, 0.604, 19.413], [8.573, 9.327, 23.921], [9.917, 0.861, 23.365], [9.116, 7.78, 21.87], [8.929, 2.456, 25.599], [5.574, 0.959, 20.593], [1.865, 5.695, 22.987], [4.484, 1.347, 24.046], [3.071, 4.629, 16.818], [8.81, 1.364, 18.275], [8.206, 0.985, 24.48], [7.67, 1.094, 13.383], [10.209, 9.368, 22.81], [8.33, 4.112, 24.695], [6.262, 5.823, 19.868], [1.505, 1.483, 19.254], [6.526, 3.524, 21.085], [2.488, 7.728, 23.778], [1.483, 9.659, 23.526], [5.142, 4.108, 19.403], [7.076, 1.892, 17.547], [8.997, 6.196, 14.926], [1.844, 9.405, 15.984], [7.416, 0.779, 15.92], [4.449, 7.924, 14.06], [5.498, 9.8, 17.142], [3.975, 3.001, 15.466], [8.102, 0.707, 12.251], [1.607, 3.634, 15.802], [2.911, 8.025, 17.326], [6.881, 3.251, 15.838], [7.05, 8.776, 13.901], [5.111, 9.63, 12.291], [1.951, 5.53, 19.748], [5.696, 1.643, 14.699], [7.693, 0.843, 11.137], [7.356, 3.766, 18.519], [6.284, 10.28, 18.065], [8.347, 6.985, 15.696], [1.424, 0.027, 15.58], [7.187, 6.432, 16.106], [3.15, 3.801, 18.702], [8.656, 10.039, 14.802]]}, "structure_after_r2SCAN": {"cell_angstrom": [10.5, 10.5, 31.0], "elements": "Si O O Si Si Si Si O O Si Si O Si O O O O O O Si O O Si O O O O Si O Si O Si O O O O O O Si O O O Si O Si O Si Si O Si O Si Si O O Si O O O O O O O Si O Si O O O O O O O O O O Hf O O O O O O Hf Hf O Hf Hf Hf Hf O Hf O O Hf Hf Hf O O O O O O Hf Hf O O O O O O O Hf O O Hf O O O O O Hf O Hf O O O O O O O Hf O Hf O Hf Hf O O O Hf O Hf Hf O O O O C O C O Gd O O O Gd Gd O O O C C O O Gd", "tags": "1110011111001010100011011001101010001010101110000111001010011011011101011112112112111111121112112111212211211121221112212111221212211211211122111111111111111111111111", "positions_angstrom": [[2.45, 2.461, 14.912], [4.99, 4.899, 10.712], [2.955, 8.33, 11.415], [3.596, 3.694, 6.74], [5.059, 10.08, 8.56], [5.674, 8.354, 13.231], [3.257, 6.66, 14.048], [2.274, 2.553, 13.291], [2.412, 0.817, 15.27], [1.664, 7.455, 11.812], [6.963, 6.134, 8.328], [6.933, 4.547, 8.618], [9.661, 9.396, 11.139], [4.485, 0.013, 5.35], [6.175, 4.794, 13.302], [4.47, 0.942, 7.864], [8.629, 7.968, 16.09], [0.477, 1.61, 8.007], [4.698, 9.013, 7.413], [1.615, 8.083, 7.199], [3.779, 5.627, 12.897], [10.216, 5.836, 9.451], [4.222, 6.594, 6.693], [10.475, 4.248, 11.496], [8.017, 3.623, 10.839], [10.227, 4.294, 7.35], [6.672, 10.283, 8.727], [3.781, 9.707, 11.401], [4.8, 1.968, 12.786], [5.058, 1.201, 6.347], [8.726, 3.826, 13.405], [3.952, 9.093, 5.949], [10.015, 10.287, 9.843], [4.401, 7.62, 5.413], [2.312, 8.982, 5.99], [0.42, 6.954, 7.127], [1.835, 7.169, 13.414], [8.428, 6.353, 7.625], [4.451, 3.548, 9.863], [5.656, 6.439, 7.436], [0.338, 8.353, 11.543], [4.059, 3.789, 8.288], [3.344, 2.008, 12.174], [3.302, 2.901, 10.797], [7.206, 3.224, 9.525], [4.502, 2.638, 5.896], [7.608, 0.792, 7.828], [0.862, 3.185, 7.824], [8.03, 2.126, 8.699], [7.527, 7.117, 11.149], [3.806, 5.054, 20.895], [0.789, 4.929, 10.287], [9.959, 5.845, 7.866], [2.048, 3.235, 6.724], [8.296, 8.505, 11.074], [10.395, 0.1, 8.261], [6.882, 6.941, 9.702], [1.39, 3.783, 9.251], [3.802, 5.15, 6.092], [4.343, 9.777, 9.915], [2.872, 0.477, 11.769], [8.996, 0.065, 7.399], [4.918, -0.186, 16.31], [5.206, 5.443, 12.214], [0.916, 9.347, 8.0], [8.919, 4.383, 11.922], [5.754, 2.598, 9.858], [6.021, 7.054, 12.061], [6.688, 1.162, 6.512], [1.747, 6.08, 10.928], [2.917, 7.122, 7.608], [8.419, 5.962, 11.799], [1.834, 5.792, 17.643], [1.188, 3.646, 21.225], [9.356, 2.086, 20.737], [6.662, 0.109, 25.662], [6.355, 6.631, 18.18], [9.329, 10.367, 12.457], [8.592, 5.886, 24.022], [0.735, 7.077, 20.833], [4.892, 5.19, 17.727], [9.856, 3.845, 23.28], [3.865, 2.501, 21.227], [8.177, 3.689, 20.262], [7.481, 4.534, 14.737], [5.593, 7.973, 19.523], [3.444, 1.157, 19.609], [4.946, 6.826, 21.108], [0.106, 2.364, 22.332], [5.19, 5.686, 24.531], [9.305, 5.232, 20.771], [5.565, 1.97, 22.46], [0.414, 8.901, 18.892], [3.503, 9.277, 24.49], [6.474, 9.587, 20.316], [10.266, 5.821, 22.577], [7.529, 7.464, 23.315], [3.299, 7.789, 22.02], [5.284, 8.261, 17.079], [5.156, 2.055, 18.498], [6.574, 4.687, 25.505], [8.454, 9.53, 20.059], [0.294, 7.387, 23.786], [5.422, 9.728, 24.471], [2.107, 8.805, 20.374], [6.303, 8.307, 21.842], [7.336, 2.552, 23.572], [5.954, 6.049, 22.716], [3.055, 7.238, 19.499], [0.315, 9.916, 21.15], [1.914, 2.349, 23.406], [2.903, -0.003, 21.355], [2.666, 0.421, 23.234], [5.988, 7.756, 24.642], [0.28, 0.146, 15.301], [9.49, 7.756, 19.871], [3.185, 9.758, 18.897], [6.308, 0.141, 22.854], [4.548, 3.973, 23.508], [8.245, 6.929, 18.634], [3.436, 6.417, 25.033], [2.898, 3.919, 22.467], [3.209, 6.125, 15.54], [10.151, 0.418, 19.442], [8.471, 9.143, 23.933], [9.815, 0.677, 23.377], [9.016, 7.59, 21.894], [8.827, 2.273, 25.611], [5.372, 0.644, 20.627], [1.763, 5.512, 22.999], [4.383, 1.163, 24.058], [3.038, 4.434, 16.845], [8.743, 1.186, 18.279], [8.104, 0.802, 24.492], [7.655, 0.978, 13.422], [10.108, 9.176, 22.862], [8.228, 3.928, 24.706], [6.184, 5.581, 19.917], [1.41, 1.242, 19.338], [6.44, 3.233, 21.05], [2.386, 7.545, 23.789], [1.381, 9.476, 23.538], [5.042, 3.893, 19.46], [7.026, 1.752, 17.561], [8.957, 6.066, 14.923], [1.92, 9.254, 15.901], [7.37, 0.612, 15.955], [4.433, 7.795, 14.078], [5.486, 9.567, 17.154], [3.949, 2.878, 15.445], [8.113, 0.653, 12.278], [1.563, 3.425, 15.826], [2.886, 7.844, 17.353], [6.829, 3.073, 15.818], [7.039, 8.659, 13.912], [5.077, 9.591, 12.382], [1.818, 5.324, 19.766], [5.619, 1.43, 14.697], [7.713, 0.841, 11.158], [7.348, 3.604, 18.511], [6.259, 10.057, 18.088], [8.311, 6.819, 15.74], [1.496, -0.124, 15.501], [7.178, 6.207, 16.172], [3.092, 3.552, 18.696], [8.676, 9.912, 14.862]]}, "run_times": ["melt and quench of 2 cells with the learned potential PET-MAD, 64 runs (166 atoms): 3,452 to 7,091 s each on 4 vCPUs (AMD EPYC).", "r²SCAN relaxation in VASP, 126 runs (166 atoms): 1,033 to 8,499 s each on 16 vCPUs (AMD EPYC, Intel Xeon).", "HSE06 single point in VASP, 4 runs (166 atoms): 1,476 to 3,916 s each on 16 vCPUs (AMD EPYC)."]}